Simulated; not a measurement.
{"material": "amorphous SiO₂/largely crystalline HfO₂ with an oxide layer of 75% Ba and 25% Ti", "family": "dipole layers between amorphous silica and largely crystalline hafnia", "design": {"dopant": "Ba", "codopant": "Ti", "share": 25}, "added_cations_1e14_per_cm2": {"Ba": 5.44, "Ti": 1.81}, "method": "Learned potentials made this structure. NEP89 quenched the two films, and PET-MAD relaxed them, and then, with every mass set to 25 u, melted the middle of the stack at 5000 K, held it at 3200 K for 4.5 ps, cooled it to 1400 K in 9 ps and then to 100 K, and relaxed it. r²SCAN at 500 eV (PAW, Γ point, dipole correction) then relaxed it for up to 12 steps, towards 0.12 eV/Å. Atoms tagged 0 stayed where the potentials put them, and those tagged 2 moved as one body. The undoped stacks' and crystalline oxides' values were calculated beforehand in the DFT code, with the same PAW files. A threshold shift is the vacuum step of a blank, which is the same stack with a layer of HfO₂, less this stack's.", "check_against_measurements": "This method missed its check: for six elements, differences between mean shifts were 0.32 V off, where 0.25 was allowed and predicting no change gives 0.44. That supports a large change's direction, and not its size. The other quantities are unchecked. No measured shift was compared for Ba. Measured with Ti alone, in other stacks: about +0.25 V for 1 nm of its oxide (Maeng et al., Applied Physics Letters 96, 082905, 2010).", "limits": "There is no silicon channel, gate metal or fixed charge, and the layer was put at the interface by hand. The potentials have no explicit long-range electrostatics. PET-MAD's energies favour large dipoles more than r²SCAN's do, so it probably exaggerates differences between layers. The slab's free faces can set its gap. The melt's height is fixed by an assumed volume for each oxide, which the added thickness mostly repeats.", "note": "This is one small glass. Its step scatters from glass to glass by 0.6 to 1.2 V, depending on the layer, so only the mean of many is a prediction. A state's shares are as the DFT code divides it among the atoms, and another division would give other shares.", "zero_of_the_shifts": "The blank only adds HfO₂ to HfO₂, which should shift nothing, yet its vacuum step lies 0.26 ± 0.05 V from that of the stack with no layer, for an unknown cause. So the zero of these shifts is unsure by about that much, and those from the blank were mostly more negative than the measured ones.", "threshold_shift_of_all_cells_V": {"mean": -1.033, "standard_error": 0.081, "cells": 127, "mean_from_the_stack_with_no_layer": -0.768}, "r2SCAN": {"vacuum_step_hafnia_less_silica_eV": 0.48, "slab_gap_eV": 3.304, "highest_filled_state_shares": {"O": 0.95, "Si": 0.0, "Hf": 0.05, "Ti": 0.0, "Ba": 0.0}, "lowest_empty_state_shares": {"O": 0.2, "Si": 0.0, "Hf": 0.06, "Ti": 0.74, "Ba": 0.0}, "threshold_shift_V": -2.865, "largest_force_left_eV_per_angstrom": 0.086, "dopants": {"Ba": {"effective_coordination_number": 5.19, "oxygen_bond_angstrom": 2.691, "share_of_its_oxygens_on_Si": 0.59, "share_of_its_oxygens_on_Hf": 0.5}, "Ti": {"effective_coordination_number": 4.68, "oxygen_bond_angstrom": 1.886, "share_of_its_oxygens_on_Si": 0.2, "share_of_its_oxygens_on_Hf": 0.8}}, "Si_O_Si_bridges": 43, "oxygens_on_one_Si": 11, "O_O_bonds": 0}, "structure_from_the_learned_potentials": {"cell_angstrom": [10.5, 10.5, 30.0], "elements": "O Si Si Si O O O Si O O O Si Si O Si O Si Si Si O Si O O Si O O O Si Si O O O O O Si O O Si O O Si O O O O Si O O Si O O O O Si O Si O O O Si Si O O Si O O O O O O O O Hf O O Hf O O O O Hf O O Hf Hf O Hf O O O Hf O Hf O O O O O Hf O Hf O O O Hf O O Hf O O Hf Hf O O Hf O O O O Hf Hf O O O O Hf O Hf O O Hf O O O Hf O O O Hf O Hf O O Hf Ti Ba Ba O O Ba Ti O O Ba O O Ba Ba O O O O", "tags": "111000111110010001101110010110011100010110000011001010110000011100100001212122111212211222111112212121112212111121222211221111222212112222221121111111111111111111", "positions_angstrom": [[1.883, 5.305, 13.984], [4.815, 3.9, 11.607], [6.774, 6.945, 9.277], [1.159, 3.825, 6.174], [6.919, 7.622, 6.19], [6.469, 1.469, 6.411], [10.222, 4.037, 10.042], [10.455, 4.068, 11.657], [10.323, 8.048, 11.68], [8.532, 9.438, 10.644], [4.808, 10.43, 12.718], [8.874, 3.632, 6.5], [10.361, 4.846, 8.675], [5.37, 2.378, 11.625], [3.841, 4.795, 5.978], [1.033, 4.197, 7.761], [7.846, 0.888, 7.089], [7.529, 0.103, 10.218], [2.424, 0.098, 9.686], [4.77, 3.497, 5.579], [9.485, 6.992, 12.62], [1.501, 3.785, 11.905], [5.252, 7.314, 12.995], [8.081, 8.376, 7.074], [1.217, 0.791, 8.411], [10.001, 7.249, 14.144], [1.856, 8.238, 7.592], [6.322, 6.658, 12.021], [10.266, 9.397, 10.672], [8.982, 2.022, 6.793], [10.392, 9.069, 9.043], [7.772, 5.828, 9.741], [5.93, 7.384, 10.61], [3.66, 10.353, 15.47], [2.26, 1.358, 7.308], [3.602, 4.779, 7.577], [3.718, 9.927, 8.801], [4.888, 10.386, 16.536], [2.317, 4.683, 5.386], [3.8, 4.221, 12.779], [2.296, 3.86, 13.344], [7.567, 8.204, 8.633], [1.594, 2.268, 6.159], [10.159, 4.002, 5.548], [4.715, 6.122, 5.656], [6.066, 3.047, 6.462], [4.208, 4.08, 10.071], [5.913, 0.114, 10.357], [0.318, 7.854, 8.067], [0.245, 6.421, 8.841], [1.646, 9.497, 10.572], [8.157, 9.908, 6.532], [2.184, 2.61, 14.282], [4.162, 3.597, 8.519], [7.854, 6.931, 12.547], [4.834, 0.795, 11.397], [7.372, 3.883, 5.938], [3.384, 2.216, 8.12], [7.768, 0.681, 8.674], [3.17, 9.232, 7.425], [5.41, 7.195, 6.666], [6.032, 4.989, 11.809], [10.021, 5.516, 12.173], [9.266, 1.262, 12.326], [5.585, 6.609, 8.181], [2.811, 0.039, 6.532], [3.346, 1.02, 10.692], [9.612, 7.793, 6.946], [8.996, 4.578, 7.822], [4.389, 8.449, 6.734], [5.712, 3.369, 8.034], [10.391, 0.367, 11.523], [4.1, 0.035, 24.186], [10.005, 2.655, 17.49], [5.572, 0.036, 22.801], [0.446, 2.1, 19.135], [2.807, 8.793, 24.558], [8.092, 7.034, 22.606], [6.858, 1.735, 20.956], [7.133, 3.197, 18.761], [9.496, 4.903, 17.84], [8.095, 3.535, 22.608], [6.874, 8.936, 20.979], [4.1, 3.536, 24.188], [6.684, 5.288, 23.092], [1.492, 8.728, 20.967], [0.362, 8.611, 18.334], [5.567, 7.037, 22.799], [0.001, 1.785, 24.609], [0.0, 8.787, 24.611], [3.832, 7.187, 17.233], [9.984, 6.833, 18.039], [8.146, 3.422, 20.527], [9.788, 4.146, 19.682], [4.032, 5.734, 20.15], [2.847, 0.036, 22.6], [5.248, 8.784, 24.614], [1.364, 0.232, 18.857], [9.352, 3.535, 24.189], [3.95, 8.565, 20.667], [1.434, 5.29, 23.087], [1.866, 1.851, 20.918], [1.893, 3.487, 18.826], [2.734, 8.532, 13.547], [1.437, 1.788, 23.085], [0.316, 7.039, 22.796], [6.971, 10.5, 18.847], [6.687, 1.786, 23.094], [6.199, 9.925, 15.68], [9.498, 9.254, 19.577], [2.589, 10.379, 20.485], [5.762, 1.734, 19.142], [5.572, 3.537, 22.802], [4.847, 7.591, 15.631], [1.436, 8.788, 23.084], [0.321, 0.037, 22.795], [10.498, 5.287, 24.611], [5.245, 5.287, 24.614], [7.592, 5.411, 17.659], [2.921, 3.92, 20.456], [9.35, 7.036, 24.188], [8.098, 0.03, 22.608], [5.712, 7.236, 18.596], [10.452, 5.027, 16.028], [1.995, 7.131, 16.2], [5.861, 5.154, 18.941], [2.845, 3.538, 22.604], [9.355, 0.034, 24.188], [8.058, 5.288, 24.562], [8.061, 1.788, 24.563], [8.251, 10.392, 20.489], [2.805, 5.292, 24.558], [4.613, 3.366, 19.433], [6.85, 5.005, 20.758], [6.685, 8.786, 23.092], [2.84, 7.045, 22.602], [0.319, 3.538, 22.796], [2.808, 1.789, 24.557], [4.097, 7.038, 24.187], [5.248, 1.786, 24.614], [5.492, 9.006, 19.556], [4.434, 0.424, 19.903], [8.058, 8.785, 24.564], [4.536, 8.931, 14.125], [0.837, 6.27, 15.156], [2.719, 7.207, 11.598], [7.549, 3.469, 9.997], [4.475, 9.304, 17.708], [7.947, 1.258, 11.327], [3.179, 3.188, 16.63], [2.728, 7.064, 20.537], [4.42, 5.293, 17.391], [9.532, 2.904, 12.239], [7.612, 7.691, 16.478], [10.17, 9.457, 16.706], [5.122, 1.378, 17.192], [1.171, 10.274, 14.54], [8.39, 1.01, 16.295], [1.681, 5.447, 20.969], [9.188, 0.842, 13.843], [2.295, 7.582, 18.762], [9.383, 1.621, 20.334]]}, "structure_after_r2SCAN": {"cell_angstrom": [10.5, 10.5, 30.0], "elements": "O Si Si Si O O O Si O O O Si Si O Si O Si Si Si O Si O O Si O O O Si Si O O O O O Si O O Si O O Si O O O O Si O O Si O O O O Si O Si O O O Si Si O O Si O O O O O O O O Hf O O Hf O O O O Hf O O Hf Hf O Hf O O O Hf O Hf O O O O O Hf O Hf O O O Hf O O Hf O O Hf Hf O O Hf O O O O Hf Hf O O O O Hf O Hf O O Hf O O O Hf O O O Hf O Hf O O Hf Ti Ba Ba O O Ba Ti O O Ba O O Ba Ba O O O O", "tags": "111000111110010001101110010110011100010110000011001010110000011100100001212122111212211222111112212121112212111121222211221111222212112222221121111111111111111111", "positions_angstrom": [[1.782, 5.439, 14.075], [4.739, 3.96, 11.636], [6.747, 6.972, 9.295], [1.159, 3.825, 6.174], [6.919, 7.622, 6.19], [6.469, 1.469, 6.411], [10.191, 4.059, 10.048], [10.397, 4.129, 11.669], [10.254, 8.003, 11.614], [8.503, 9.465, 10.63], [4.822, 10.502, 12.74], [8.874, 3.632, 6.5], [10.361, 4.846, 8.675], [5.319, 2.445, 11.664], [3.841, 4.795, 5.978], [1.033, 4.197, 7.761], [7.846, 0.888, 7.089], [7.514, 0.143, 10.223], [2.419, 0.086, 9.697], [4.77, 3.497, 5.579], [9.346, 7.029, 12.579], [1.472, 4.081, 11.89], [5.111, 7.408, 13.003], [8.081, 8.376, 7.074], [1.217, 0.791, 8.411], [9.866, 7.339, 14.082], [1.856, 8.238, 7.592], [6.191, 6.758, 12.042], [10.246, 9.392, 10.671], [8.982, 2.022, 6.793], [10.392, 9.069, 9.043], [7.746, 5.855, 9.747], [5.872, 7.439, 10.59], [3.304, 10.473, 15.362], [2.26, 1.358, 7.308], [3.602, 4.779, 7.577], [3.718, 9.927, 8.801], [4.432, 10.637, 16.517], [2.317, 4.683, 5.386], [3.725, 4.298, 12.805], [2.2, 4.018, 13.379], [7.567, 8.204, 8.633], [1.594, 2.268, 6.159], [10.159, 4.002, 5.548], [4.715, 6.122, 5.656], [6.066, 3.047, 6.462], [4.174, 4.083, 10.068], [5.9, 0.198, 10.364], [0.318, 7.854, 8.067], [0.245, 6.421, 8.841], [1.625, 9.49, 10.564], [8.157, 9.908, 6.532], [1.964, 2.762, 14.269], [4.162, 3.597, 8.519], [7.726, 7.048, 12.513], [4.813, 0.852, 11.419], [7.372, 3.883, 5.938], [3.384, 2.216, 8.12], [7.768, 0.681, 8.674], [3.17, 9.232, 7.425], [5.41, 7.195, 6.666], [5.931, 5.079, 11.815], [9.77, 5.498, 12.197], [9.261, 1.259, 12.33], [5.585, 6.609, 8.181], [2.811, 0.039, 6.532], [3.328, 1.029, 10.69], [9.612, 7.793, 6.946], [8.996, 4.578, 7.822], [4.389, 8.449, 6.734], [5.712, 3.369, 8.034], [10.368, 0.336, 11.544], [3.38, 0.295, 24.213], [9.403, 2.91, 17.538], [4.853, 0.296, 22.828], [-0.215, 2.361, 19.221], [2.088, 9.053, 24.586], [7.373, 7.294, 22.634], [6.158, 1.992, 20.968], [6.44, 3.482, 18.799], [9.027, 5.161, 17.933], [7.376, 3.795, 22.635], [6.18, 9.2, 21.013], [3.381, 3.796, 24.216], [5.965, 5.548, 23.12], [0.774, 8.981, 20.897], [-0.167, 8.883, 18.549], [4.848, 7.297, 22.826], [-0.718, 2.045, 24.636], [-0.719, 9.047, 24.639], [3.38, 7.457, 17.234], [9.524, 7.063, 18.192], [7.462, 3.665, 20.568], [9.141, 4.366, 19.759], [3.388, 5.965, 20.214], [2.127, 0.297, 22.628], [4.528, 9.044, 24.642], [0.706, 0.495, 18.921], [8.633, 3.795, 24.217], [3.264, 8.862, 20.776], [0.714, 5.55, 23.114], [1.176, 2.119, 20.955], [1.205, 3.775, 18.892], [2.594, 8.621, 13.468], [0.718, 2.048, 23.113], [-0.403, 7.299, 22.824], [6.292, 10.744, 18.888], [5.968, 2.046, 23.122], [5.817, 10.216, 15.768], [8.749, 9.478, 19.567], [1.932, 10.647, 20.548], [5.102, 1.993, 19.132], [4.853, 3.797, 22.829], [4.54, 7.779, 15.7], [0.717, 9.048, 23.112], [-0.398, 0.298, 22.823], [9.779, 5.547, 24.639], [4.526, 5.547, 24.642], [7.124, 5.685, 17.78], [2.26, 4.179, 20.507], [8.63, 7.296, 24.216], [7.379, 0.29, 22.636], [5.082, 7.481, 18.71], [10.263, 5.235, 16.209], [1.62, 7.495, 16.096], [5.253, 5.382, 18.988], [2.125, 3.798, 22.632], [8.635, 0.294, 24.215], [7.339, 5.548, 24.59], [7.342, 2.048, 24.591], [7.554, 10.65, 20.522], [2.085, 5.552, 24.585], [3.924, 3.606, 19.443], [6.173, 5.252, 20.807], [5.966, 9.046, 23.119], [2.121, 7.306, 22.63], [-0.4, 3.798, 22.824], [2.089, 2.049, 24.585], [3.378, 7.298, 24.214], [4.529, 2.046, 24.642], [4.784, 9.284, 19.633], [3.733, 0.69, 19.876], [7.339, 9.046, 24.592], [4.338, 9.054, 14.148], [0.595, 6.383, 15.179], [2.613, 7.15, 11.664], [7.492, 3.524, 10.066], [3.976, 9.558, 17.683], [7.961, 1.306, 11.307], [2.524, 3.455, 16.724], [2.102, 7.29, 20.563], [3.846, 5.54, 17.424], [9.611, 2.876, 12.256], [7.182, 8.133, 17.058], [9.688, 9.629, 16.843], [4.503, 1.638, 17.174], [0.833, 10.043, 14.7], [8.017, 1.209, 16.203], [1.019, 5.719, 20.984], [9.061, 0.825, 13.828], [1.798, 7.845, 18.763], [8.693, 1.864, 20.371]]}, "run_times": ["melt and quench of 2 cells with the learned potential PET-MAD, 64 runs (162 atoms): 2,388 to 5,431 s each on 4 vCPUs (AMD EPYC, Intel Xeon).", "r²SCAN relaxation, 127 runs (162 atoms): 102 to 823 s each on 16 vCPUs (AMD EPYC, Intel Xeon).", "HSE06 single point, 4 runs (162 atoms): 502 to 1,070 s each on 16 vCPUs (AMD EPYC, Intel Xeon)."]}